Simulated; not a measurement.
{"formula": "Sr2Ag4Zn3", "space_group": "Fmmm", "property": "relaxed structure and formation energy", "method": {"name": "r²SCAN", "program": "dft", "known_error": "On alloys and other crystals with few anions or none in our tests, it missed measured formation enthalpies by 0.05 eV per atom and volumes by 1.5% on average. Its competing phases and elements may have used any of our builds. Put on one zero, their energies agreed within 0.13 meV per atom in nine of ten, but about one magnetic run in fifty ended in another state."}, "notes": ["A learned potential took the relaxation's first steps, and DFT finished it. No distortion of lower symmetry was looked for, except any that an order of spins or orbitals brings, so the crystal may be unstable against one.", "The hull is built from a list of measured and predicted phases of these elements, in the same method. Most of those were relaxed by a learned potential and then loosely by DFT, which in a few left the potential's cell as it was.", "In our tests the cohesive energies of 22 transition metals missed by 0.4 eV per atom on average, and a compound carries its elements' errors in proportion.", "The states at the Fermi level are averaged over about 0.1 eV.", "A label such as Zn1 counts that element's sites, in the structure's order.", "The formation energy is relative to fcc Sr (ferromagnetic in r²SCAN, unlike the real metal; the moments lower that metal by about 8 meV per Sr atom), fcc Ag and hcp Zn.", "Our list of phases has no other structure of this formula, so none was compared."], "values": {"formation_energy_eV_per_atom": -0.175, "energy_above_hull_meV_per_atom": 78, "cohesive_energy_eV_per_atom": 2.34, "band_gap_eV": 0.0, "states_at_fermi_level_per_eV_per_atom": 0.43, "unenhanced_sommerfeld_coefficient_mJ_per_K2_per_mol_of_atoms": 1.0, "density_g_per_cm3": 7.02, "volume_Å3_per_atom": 21.1, "magnetic_order": "none", "dimensions_of_bonding": 3, "is_polar": false, "nearest_neighbours_Å": {"Zn–Zn": 2.74, "Ag–Zn": 2.76, "Sr–Ag": 3.18}, "neighbours": {"Sr": "8 Ag (2 at 3.18, 4 at 3.27 and 2 at 3.30 Å), 6 Zn (2 at 3.37 and 4 at 3.44 Å) and 1 Sr at 3.94 Å", "Ag": "3 Zn (2 at 2.76 and 1 at 2.89 Å), 4 Ag (1 at 2.84, 2 at 3.07 and 1 at 3.52 Å) and 4 Sr (1 at 3.18, 2 at 3.27 and 1 at 3.30 Å)", "Zn1": "4 Zn at 2.82 Å, 4 Ag at 2.89 Å and 4 Sr at 3.37 Å [icosahedron]", "Zn2": "4 Zn (2 at 2.74 and 2 at 2.82 Å), 4 Ag at 2.76 Å and 4 Sr at 3.44 Å [icosahedron]"}, "lowest_mixture_of_other_formulas": [{"formula": "SrAg2", "space_group": "Imma", "share_of_atoms": 0.476, "formation_energy_eV_per_atom": -0.287, "structure_is_from": "the Materials Project"}, {"formula": "Sr4Zn51", "space_group": "R-3", "share_of_atoms": 0.291, "formation_energy_eV_per_atom": -0.219, "structure_is_from": "the Materials Project"}, {"formula": "Sr2Ag6Zn3", "space_group": "R-3c", "share_of_atoms": 0.233, "formation_energy_eV_per_atom": -0.226, "structure_is_by_analogy": true}], "energy_above_that_mixture_meV_per_atom": 78}, "structure": {"cell": {"a": 5.474, "b": 9.847, "c": 14.095}, "sites": [["Sr", "8i", 0, 0, 0.3604], ["Ag", "16m", 0, 0.1789, 0.1624], ["Zn", "4a", 0, 0, 0], ["Zn", "8e", 0.25, 0.25, 0]], "relaxed_in": "r²SCAN", "before_relaxation": {"source": "a calculated one from the Alexandria database", "space_group": "Fmmm", "cell": {"a": 5.468, "b": 9.939, "c": 14.427}, "sites": [["Sr", "8i", 0, 0, 0.3608], ["Ag", "16m", 0, 0.1771, 0.1639], ["Zn", "4a", 0, 0, 0], ["Zn", "8e", 0.25, 0.25, 0]]}}, "notes_on_the_results": {"notes": ["No lower state came from starting with parallel or opposed spins."]}, "run_times": {"relaxation_and_ground_state": ["The learned potential PET-MAD, first guess at the structure, which DFT may not use (9 atoms): 13 s on 4 vCPUs (AMD EPYC).", "r²SCAN single point, 7 runs (9 atoms): from 11 s (192 k-points, light settings) to 27 s (500 k-points) on 4 vCPUs (AMD EPYC), summing to 2.5 min.", "r²SCAN single point, 4 runs (spin-polarised, light settings): from 9 s (9 atoms, 192 k-points) to 26 s (18 atoms, 96 k-points) on 16 vCPUs (AMD EPYC), summing to 76 s.", "r²SCAN relaxation (9 atoms, 240 k-points, 5 steps): 10 s on 16 vCPUs (AMD EPYC).", "r²SCAN single point with band energies (9 atoms, 240 k-points, bands at 195 k-points): 16 s on 16 vCPUs (AMD EPYC).", "Together these used 38 vCPU-minutes."]}}